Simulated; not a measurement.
{"formula": "C8H11N9O5", "space_group": "P2_1/m", "property": "relaxed structure and formation energy", "method": {"name": "r²SCAN+rVV10", "program": "dft", "known_error": "On molecular and organic crystals with hydrogen in our tests, none with a Hubbard U, it put 14 formation energies 0.1 eV per atom below their measured enthalpies, and made volumes 5% too small, on average. Its competing phases and elements may have used any of our builds. Put on one zero, their energies agreed within 0.13 meV per atom in nine of ten, but about one magnetic run in fifty ended in another state."}, "notes": ["The hull is built from a list of measured and predicted phases of these elements, in the same method. Most of those were relaxed by a learned potential and then loosely by DFT, which in a few left the potential's cell as it was.", "The formation energy leaves out zero-point energy, which matters with so much hydrogen, and in our tests those of compounds rich in N–H bonds lay 0.06 to 0.19 eV per atom below their measured enthalpies.", "The cohesive energy is relative to free atoms, and not to free molecules.", "An organic compound can lie far above the hull and still keep, since its bonds change only over high barriers.", "The groups are judged by their atoms' distances, and leave out bonds to metals.", "A label such as C1 counts that element's sites, in the structure's order.", "The formation energy is relative to graphite, H₂ molecules, O₂ molecules and N₂ molecules.", "Our list of phases has no other structure of this formula, so none was compared.", "In a crystal of molecules, the gap in r²SCAN+rVV10 was typically 35 to 45% narrower than by G₀W₀ in our tests."], "values": {"formation_energy_eV_per_atom": -0.17, "energy_above_hull_meV_per_atom": 374, "cohesive_energy_eV_per_atom": 4.56, "band_gap_eV": 2.2, "gap_is_direct": false, "least_direct_gap_eV": 2.23, "density_g_per_cm3": 1.63, "volume_Å3_per_atom": 9.67, "magnetic_order": "none", "covalent_groups_of_non_metals_per_formula_unit": {"C6HN8O4": 1, "C2H8N": 1, "H2O": 1}, "dimensions_of_bonding": 0, "is_polar": false, "nearest_neighbours_Å": {"H–O": 0.97, "H–N": 1.04, "C–H": 1.08, "O–N": 1.22, "C–O": 1.24, "C–N": 1.32, "N–N": 1.32, "C–C": 1.39}, "neighbours": {"C1 and C5": "3 N at 1.32 to 1.45 Å", "C2": "3 C (1 at 1.39, 1 at 1.41 and 1 at 1.44 Å)", "C3": "1 O at 1.24 Å, 1 N at 1.37 Å and 1 C at 1.44 Å", "C4": "1 H at 1.09 Å, 1 N at 1.32 Å and 1 C at 1.41 Å (N–C–C 124°)", "C6": "2 N at 1.33 and 1.37 Å and 1 C at 1.39 Å", "C7": "3 H (1 at 1.08 and 2 at 1.09 Å) and 1 N at 1.48 Å", "H1": "1 O at 0.97 Å, facing 1 O at 2.10 Å (O–H···O 178°)", "H2": "1 O at 0.98 Å, facing 1 N at 1.82 Å (O–H···N 170°)", "H3": "1 N at 1.04 Å, facing 1 O at 1.78 Å (N–H···O 170°)", "H4, H6, H7 and H8": "1 C at 1.08 to 1.09 Å", "H5": "1 N at 1.04 Å, facing 1 O at 1.71 Å (N–H···O 177°)", "O1": "2 H at 0.97 and 0.98 Å (108° apart)", "O2": "1 C at 1.24 Å", "O3, O4 and O5": "1 N at 1.22 to 1.24 Å", "N1, N5 and N6": "1 N at 1.32 to 1.35 Å and 1 C at 1.32 to 1.37 Å (N–N–C 100 to 119°)", "N2 and N9": "2 C at 1.32 to 1.34 Å (102 to 115° apart)", "N3": "2 H at 1.04 Å (105° apart) and 2 C at 1.48 Å (C–N–C 112°)", "N4": "2 O at 1.22 Å (126° apart) and 1 C at 1.45 Å", "N7": "1 N at 1.35 Å and 2 C at 1.37 and 1.39 Å", "N8": "1 O at 1.24 Å and 2 N at 1.32 and 1.34 Å"}, "lowest_mixture_of_other_formulas": [{"formula": "NH4CH2O2N", "space_group": "Ibam", "share_of_atoms": 0.333, "formation_energy_eV_per_atom": -0.731, "structure_is_from": "the Materials Project"}, {"formula": "NH4HCO3", "space_group": "Pccn", "share_of_atoms": 0.303, "formation_energy_eV_per_atom": -0.965, "structure_is_from": "the Materials Project"}, {"formula": "N2", "space_group": "P4_2/mnm", "share_of_atoms": 0.182, "formation_energy_eV_per_atom": -0.047, "structure_is_from": "the Materials Project"}, {"formula": "C", "share_of_atoms": 0.182}], "energy_above_that_mixture_meV_per_atom": 374}, "structure": {"cell": {"a": 8.928, "b": 6.212, "c": 11.542, "beta": 94.45}, "sites": [["C", "2e", 0.0186, 0.25, 0.4208], ["C", "2e", 0.1236, 0.25, 0.21], ["C", "2e", 0.1765, 0.25, 0.095], ["C", "2e", 0.2175, 0.25, 0.3136], ["C", "2e", 0.797, 0.25, 0.4652], ["C", "2e", 0.9679, 0.25, 0.2128], ["C", "4f", 0.4427, 0.0527, 0.8186], ["H", "2e", -0.0118, 0.25, 0.801], ["H", "2e", 0.0065, 0.25, 0.6664], ["H", "2e", 0.2531, 0.25, 0.7977], ["H", "2e", 0.3384, 0.25, 0.3085], ["H", "2e", 0.337, 0.25, 0.9309], ["H", "4f", 0.3806, 0.5853, 0.8469], ["H", "4f", 0.4551, 0.0426, 0.7257], ["H", "4f", 0.4473, 0.5613, 0.1341], ["O", "2e", 0.0613, 0.25, 0.7431], ["O", "2e", 0.3113, 0.25, 0.0765], ["O", "2e", 0.5437, 0.25, 0.4863], ["O", "2e", 0.6987, 0.25, 0.6414], ["O", "2e", 0.8369, 0.25, 0.9317], ["N", "2e", 0.0713, 0.25, 0.0015], ["N", "2e", 0.168, 0.25, 0.4185], ["N", "2e", 0.3581, 0.25, 0.8431], ["N", "2e", 0.6694, 0.25, 0.5361], ["N", "2e", 0.7755, 0.25, 0.3508], ["N", "2e", 0.8665, 0.25, 0.1223], ["N", "2e", 0.9188, 0.25, 0.3223], ["N", "2e", 0.9271, 0.25, 0.0196], ["N", "2e", 0.938, 0.25, 0.5134]], "relaxed_in": "r²SCAN+rVV10", "before_relaxation": {"source": "a measured one from the Crystallography Open Database", "space_group": "P2_1/m", "cell": {"a": 9.183, "b": 6.504, "c": 11.768, "beta": 95.5}, "sites": [["C", "2e", 0.0182, 0.25, 0.419], ["C", "2e", 0.1214, 0.25, 0.2106], ["C", "2e", 0.1722, 0.25, 0.0976], ["C", "2e", 0.2126, 0.25, 0.3144], ["C", "2e", 0.8013, 0.25, 0.4606], ["C", "2e", 0.9688, 0.25, 0.212], ["C", "4f", 0.4441, 0.0626, 0.8242], ["H", "2e", 0.0038, 0.25, 0.7916], ["H", "2e", 0.0268, 0.25, 0.6774], ["H", "2e", 0.2759, 0.25, 0.8038], ["H", "2e", 0.3132, 0.25, 0.31], ["H", "2e", 0.3427, 0.25, 0.9211], ["H", "4f", 0.3897, 0.5562, 0.8437], ["H", "4f", 0.459, 0.0577, 0.7446], ["H", "4f", 0.4628, 0.5643, 0.131], ["O", "2e", 0.069, 0.25, 0.745], ["O", "2e", 0.3054, 0.25, 0.08], ["O", "2e", 0.5519, 0.25, 0.4803], ["O", "2e", 0.7015, 0.25, 0.6344], ["O", "2e", 0.836, 0.25, 0.9333], ["N", "2e", 0.0688, 0.25, 0.0031], ["N", "2e", 0.1653, 0.25, 0.4183], ["N", "2e", 0.3619, 0.25, 0.8475], ["N", "2e", 0.6742, 0.25, 0.5302], ["N", "2e", 0.7784, 0.25, 0.3488], ["N", "2e", 0.8655, 0.25, 0.1228], ["N", "2e", 0.9215, 0.25, 0.3213], ["N", "2e", 0.9264, 0.25, 0.0208], ["N", "2e", 0.9398, 0.25, 0.5107]]}}, "measured": ["Measured at 298 K: a = 9.183 Å, b = 6.504 Å, c = 11.768 Å and β = 95.50° (Hu et al., New Journal of Chemistry, 2022; COD 7061615). The relaxed volume is 8.8% smaller. In the measured cell, the relaxed fractional coordinates put every atom but H within 0.11 Å of its measured place, and every H within 0.25 Å. A measured place of H is often rough, above all where it was found with X-rays, which hardly see H and put it too near the atom that it is bonded to."], "notes_on_the_results": {"notes": ["DFT reaches this structure both by itself and after a learned potential has taken the relaxation's first steps. No distortion of lower symmetry was looked for, except any that an order of spins or orbitals brings, so the crystal may be unstable against one.", "Its volume ends 9% smaller than in the measured structure from which it began. The calculation leaves out thermal and zero-point expansion.", "The strongest bonds, judged by their lengths, form separate C₆HO₄N₈, C₂H₈N and H₂O groups, and the shortest contact between those is H–O at 1.71 Å. Between atoms other than H it is O–N at 2.76 Å.", "No moments survive from a start with parallel spins.", "The band gap is indirect, from the zone-boundary point k = (0.5, 0, −0.5) to the zone-boundary point k = (0, 0, 0.5). The least direct gap lies at the zone-boundary point k = (0, 0, 0.5). Here k is in the reciprocal axes of the conventional cell."]}, "run_times": {"relaxation_and_ground_state": ["The learned potential PET-MAD, first guess at the structure, which DFT may not use (66 atoms): 60 s on 4 vCPUs (AMD EPYC).", "r²SCAN+rVV10 single point, 2 runs (66 atoms, 18 k-points, spin-polarised): 16 to 21 s each on 16 vCPUs (Intel Xeon).", "r²SCAN+rVV10 relaxation, 5 runs (66 atoms): from 18 s (12 k-points, 11 steps) to 72 s (18 k-points, 13 steps) on 16 vCPUs, summing to 3.4 min.", "r²SCAN+rVV10 single point with band energies, 3 runs (66 atoms, 18 k-points): from 8 s (bands at 9 k-points) to 35 s (bands at 30 k-points) on 16 vCPUs, summing to 68 s.", "Together these used 86 vCPU-minutes."]}}